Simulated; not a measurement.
{"formula": "CrSn3Se6", "space_group": "R3", "property": "surface energy and work function", "of": {"face": "(0 1 -1 2)", "terminations": ["half a plane of Se, with Se at 1.73 Å and Se at 1.83 Å beneath it as cut", "half a plane of Se, with Se at 0.39 Å and Sn at 0.60 Å beneath it as cut"]}, "method": {"name": "r²SCAN+rVV10 on a slab", "program": "dft", "known_error": "In our r²SCAN tests on four faces of Fe and Ni, work functions were 0.25 to 1.0 eV too low, and Fe's mean surface energy matched measurement; other magnets' are untested."}, "notes": ["The slab was started in the crystal's magnetic order, and no other was tried at the face.", "The surface stress is rough: in our test on one face of a metal, it went from 0.8 to 1.9 N/m with the mesh and the thickness.", "The moments are sizes, for each element's outermost atoms, however deep those lie. Each is within a sphere whose radius is about 0.4 of its atom's shortest bond, so a change in that bond at the face changes the value by that alone.", "The cut leaves half of one plane on each side, and a face that ends in a whole plane can have very different values.", "The cut breaks 8.9 Sn–Se (2.71 to 3.04 Å) and 1.0 Cr–Se (2.54 Å) bonds per nm², for the two new faces together.", "The slab's two sides differ, so its energy and stress are their means, and any pair of numbers is in the order of the terminations.", "The slab is bare and stoichiometric. A learned potential (PET-OMat) chose its cut and starting positions, from which r²SCAN+rVV10 relaxed it, with its middle held. A reconstruction may have been missed, and no other thickness was tried.", "The values leave out spin–orbit coupling.", "The remaining notes are on the crystal's structure and ground state.", "Without a U, r²SCAN+rVV10 can turn an insulating sulfide or selenide with moments into a metal, as r²SCAN did GaV₄S₈ in our tests, though most such metals had no gap in HSE06 either.", "r²SCAN+rVV10 can give a metal moments that are too large, or that the real one lacks, and can choose the wrong order."], "caution": "Some of these results are doubtful; see the notes after them.", "values": {"mean_surface_energy_J_per_m2": 0.49, "work_function_eV": [5.21, 4.85], "mean_tensile_surface_stress_averaged_over_directions_N_per_m": 0.2, "outer_atoms_move_out_from_slab_middle_A": [{"Se": -0.23}, {"Se": -0.22}], "moment_within_spheres_of_topmost_atoms_μB": [{"Cr": 2.75}, {"Cr": 2.8}], "their_moment_within_spheres_in_the_crystal_μB": [{"Cr": 2.82}, {"Cr": 2.82}]}, "structure": {"cell": {"a": 6.834, "c": 18.906}, "sites": [["Cr", "3a", 0, 0, 0], ["Sn", "3a", 0, 0, 0.2023], ["Sn", "3a", 0, 0, 0.4791], ["Sn", "3a", 0, 0, 0.6781], ["Se", "9b", 0.0493, 0.3426, 0.5908], ["Se", "9b", 0.0557, 0.6889, 0.7507]], "relaxed_in": "r²SCAN+rVV10", "starting_structure": "a calculated one from the Alexandria database", "slab": {"atoms": 60, "thickness_A": 15.0, "surface_cell": {"a": 7.44, "b": 13.67, "gamma": 90.0}}}, "ground_state": {"method": "r²SCAN+rVV10", "program": "dft", "energy_above_hull_meV_per_atom": 105, "magnetic_order": "ferromagnetic"}, "notes_on_the_results": {"notes": ["Relaxing forms new Se–Se bonds of 2.32 Å.", "It moves Se atoms by up to 1.0 Å, so the values are of a face that has rearranged, and may no longer end as it was cut.", "Another cut of this face gives 0.38 J/m², as the mean of its two sides."]}, "run_times": {"this_property": ["The learned potential PET-OMat, first guess at the structure, which DFT may not use (10 atoms): 35 s on 4 vCPUs (AMD EPYC).", "The learned potential PET-OMat, screening and relaxations of candidate slabs, 3 runs (at most 96 atoms): from 65 s (1 face) to 4.1 min (14 faces) on 16 vCPUs (AMD EPYC), summing to 6.5 min.", "r²SCAN+rVV10 relaxation in a fixed cell, 5 runs (spin-polarised, cell with vacuum): from 66 s (20 atoms, 36 k-points, 6 steps) to 7.8 min (40 atoms, 15 k-points, 9 steps) on 16 vCPUs, summing to 22 min.", "r²SCAN+rVV10 single point, 10 runs (spin-polarised): from 42 s (20 atoms, 64 k-points, cell with vacuum) to 8.6 min (40 atoms, 40 k-points, cell with vacuum) on 16 vCPUs, summing to 43 min.", "Together these used 19 vCPU-hours.", "These runs were for 5 cuts of its faces together."]}}